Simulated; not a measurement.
{"formula": "Cu5Au6Ga", "space_group": "P2/m", "property": "relaxed structure and formation energy", "method": {"name": "r²SCAN", "program": "our DFT code", "known_error": "On alloys and other crystals with few anions or none in our tests, it missed measured formation enthalpies by 0.05 eV per atom and volumes by 1.5% on average. Its competing phases and elements may have used any of our builds. Put on one zero, their energies agreed within 0.13 meV per atom in nine of ten, but about one magnetic run in fifty ended in another state."}, "notes": ["A learned potential took the relaxation's first steps, and DFT finished it. No distortion of lower symmetry was looked for, except any that an order of spins or orbitals brings, so the crystal may be unstable against one.", "The values with spin–orbit coupling rest on a further run, with no atom moved. All the others leave it out. In our tests on six compounds, our DFT code and VASP differed by 0.01 eV per atom on average in the coupling's effect on the formation energy.", "The hull is built from a list of measured and predicted phases of these elements, in the same method. Most of those were relaxed by a learned potential and then loosely by DFT, which in a few left the potential's cell as it was.", "In our tests the cohesive energies of 22 transition metals missed by 0.4 eV per atom on average, and a compound carries its elements' errors in proportion.", "The states at the Fermi level are averaged over about 0.1 eV.", "A label such as Cu1 counts that element's sites, in the structure's order.", "The formation energy is relative to fcc Cu, fcc Au and α-Ga.", "Our list of phases has no other structure of this formula, so none was compared."], "structure": {"cell": {"a": 4.563, "b": 5.776, "c": 7.055, "beta": 107.11}, "sites": [["Cu", "1a", 0, 0, 0], ["Cu", "2m", 0.2659, 0, 0.6628], ["Cu", "2n", 0.2654, 0.5, 0.659], ["Au", "2j", 0.5, 0.2481, 0], ["Au", "4o", 0.2242, 0.2487, 0.3324], ["Ga", "1b", 0, 0.5, 0]], "relaxed_in": "r²SCAN", "before_relaxation": {"source": "a calculated one from the Alexandria database", "space_group": "P2/m", "cell": {"a": 4.652, "b": 5.827, "c": 7.125, "beta": 106.95}, "sites": [["Cu", "1a", 0, 0, 0], ["Cu", "2m", 0.2552, 0, 0.6627], ["Cu", "2n", 0.2559, 0.5, 0.6591], ["Au", "2j", 0.5, 0.2484, 0], ["Au", "4o", 0.2331, 0.2489, 0.3324], ["Ga", "1b", 0, 0.5, 0]]}}, "values": {"formation_energy_eV_per_atom": -0.069, "energy_above_hull_meV_per_atom": 13, "cohesive_energy_eV_per_atom": 3.64, "band_gap_eV": 0.0, "states_at_fermi_level_per_eV_per_atom": 0.28, "unenhanced_sommerfeld_coefficient_mJ_per_K2_per_mol_of_atoms": 0.67, "density_g_per_cm3": 14.67, "volume_Å3_per_atom": 14.81, "magnetic_order": "none", "formation_energy_with_spin_orbit_eV_per_atom": -0.08, "band_gap_with_spin_orbit_eV": 0.0, "states_at_fermi_level_with_spin_orbit_per_eV_per_atom": 0.29, "dimensions_of_bonding": 3, "is_polar": false, "nearest_neighbours_Å": {"Cu–Au": 2.67, "Au–Ga": 2.69}, "neighbours": {"Cu1": "8 Au (4 at 2.68 and 4 at 2.69 Å), 2 Ga at 2.89 Å and 2 Cu at 2.97 Å [cuboctahedron]", "Cu2": "8 Au at 2.67 to 2.73 Å and 4 Cu (1 at 2.81, 2 at 2.89 and 1 at 2.97 Å) [anticuboctahedron]", "Cu3": "8 Au (4 at 2.68, 2 at 2.73 and 2 at 2.75 Å), 3 Cu (1 at 2.78 and 2 at 2.89 Å) and 1 Ga at 2.99 Å [anticuboctahedron]", "Au1": "6 Cu (2 at 2.69, 2 at 2.71 and 2 at 2.75 Å), 2 Ga at 2.71 Å and 4 Au (1 at 2.87, 1 at 2.91 and 2 at 2.97 Å) [cuboctahedron]", "Au2": "7 Cu at 2.67 to 2.73 Å, 1 Ga at 2.69 Å and 4 Au (1 at 2.87, 2 at 2.90 and 1 at 2.97 Å) [anticuboctahedron]", "Ga": "8 Au (4 at 2.69 and 4 at 2.71 Å) and 4 Cu (2 at 2.89 and 2 at 2.99 Å) [cuboctahedron]"}, "lowest_mixture_of_other_formulas": [{"formula": "CuAu", "space_group": "P4/mmm", "share_of_atoms": 0.833, "formation_energy_eV_per_atom": -0.055, "structure_is_from": "the Materials Project"}, {"formula": "AuGa", "space_group": "Pnma", "share_of_atoms": 0.167, "formation_energy_eV_per_atom": -0.219, "structure_is_from": "the Materials Project"}], "energy_above_that_mixture_meV_per_atom": 13}, "notes_on_the_results": {"notes": ["The relaxed crystal is itself among the listed phases, one from Alexandria.", "No lower state came from starting with parallel spins."]}, "run_times": {"relaxation_and_ground_state": ["The learned potential PET-MAD, first guess at the structure, which DFT may not use (12 atoms): 14 s on 4 vCPUs (Intel Xeon).", "Our DFT code, r²SCAN single point, 2 runs (12 atoms): 15 s (180 k-points, light settings) and 20 s (48 k-points, spin-polarised) on 4 vCPUs (AMD EPYC).", "Our DFT code, r²SCAN single point, 3 runs (12 atoms): from 10 s (180 k-points, spin-polarised, light settings) to 16 s (480 k-points) on 16 vCPUs (AMD EPYC), summing to 36 s.", "Our DFT code, r²SCAN relaxation, 2 runs (12 atoms): 22 s (216 k-points, 10 steps) and 33 s (480 k-points, 7 steps) on 16 vCPUs (AMD EPYC).", "Our DFT code, r²SCAN single point with band energies (12 atoms, 270 k-points, bands at 344 k-points): 22 s on 16 vCPUs (AMD EPYC).", "Our DFT code, r²SCAN single point with density of states (12 atoms, 120 k-points, 960-point k-mesh for the density of states): 17 s on 16 vCPUs (AMD EPYC).", "Our DFT code, r²SCAN+SOC single point with density of states (12 atoms, 120 k-points, 960-point k-mesh for the density of states): 59 s on 16 vCPUs (AMD EPYC).", "Together these used 54 vCPU-minutes."]}}